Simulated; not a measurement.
{"formula": "Ba2(CN2)BrCl", "space_group": "Cm", "property": "band gap", "method": {"name": "HSE06, without phonons or spin–orbit coupling, but for the values that name the coupling", "program": "dft"}, "notes": ["HSE06's band edges were sought on its k-mesh, at points where the ground state's bands lie at or near their edges, and where its own levels pointed to a narrower gap. So a place that symmetry doesn't fix is usually taken from those bands, and is only rough.", "Coordinates of k are in the reciprocal axes of the conventional cell."], "structure": {"cell": {"a": 10.203, "b": 4.607, "c": 7.613, "beta": 96.79}, "sites": [["Ba", "2a", 0, 0, 0], ["Ba", "2a", 0.3536, 0, 0.5566], ["C", "2a", 0.6765, 0, 0.7773], ["N", "2a", 0.5654, 0, 0.8257], ["N", "2a", 0.7877, 0, 0.7294], ["Br", "2a", 0.3091, 0, 0.1257], ["Cl", "2a", 0.042, 0, 0.4321]], "relaxed_in": "r²SCAN+rVV10", "starting_structure": "a calculated one from the Open Quantum Materials Database"}, "values": {"band_gap_eV": 5.14, "gap_type": "indirect", "valence_top_at": "zone-boundary point k = (1, 0, 0)", "conduction_bottom_at": "Γ", "least_direct_gap_eV": 5.33, "least_direct_gap_at": "near k = (1, 0.25, 0)", "band_gap_with_spin_orbit_eV": 5.14}, "ground_state": {"method": "r²SCAN+rVV10", "program": "dft", "energy_above_hull_meV_per_atom": 11, "band_gap_eV": 4.31, "magnetic_order": "none"}, "notes_on_the_results": {"notes": ["Spin–orbit coupling doesn't change the gap in r²SCAN on this structure, and so is taken not to change HSE06's."], "on_the_method": {"known_error": "In our tests on ten ionic halides to which it gave 4 to 6 eV, HSE06 was 1.1 to 2.6 eV narrower than the measured band gap."}}, "run_times": {"this_property": ["HSE06 single point with band energies (7 atoms, 30 k-points, bands at 6 k-points): 7 s on 16 vCPUs (AMD EPYC).", "r²SCAN single point, 2 runs (7 atoms): 9 s (60 k-points) and 31 s (240 k-points) on 4 vCPUs (Intel Xeon).", "r²SCAN single point with band energies, 3 runs (7 atoms, 60 k-points): from 11 s (bands at 15 k-points) to 25 s (bands at 110 k-points) on 4 vCPUs (Intel Xeon), summing to 51 s.", "r²SCAN+SOC single point with band energies (7 atoms, 60 k-points, with a search for the band edges over many further k-points): 50 s on 16 vCPUs (Intel Xeon).", "Together these used 21 vCPU-minutes.", "Of these, the runs added for a study of the band edges with spin–orbit coupling (methods run: r²SCAN, r²SCAN+SOC) used 19 vCPU-minutes.", "A calculation may also rest on runs that weren't added for it."]}}